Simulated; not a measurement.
{"formula": "Co4Pt", "space_group": "I4/m", "property": "magnetocrystalline anisotropy and orbital moments", "method": {"name": "r²SCAN with spin–orbit coupling, in the projected form, by second variation, summed by tetrahedra, without the spins' canting", "program": "dft", "known_error": "On 20 ferromagnetic metals in our tests, given their measured structures and orders, it had the measured easy direction for 16 and the anisotropy constant within a factor of two for 10, but another order can reverse its sign. r²SCAN has no unique form for spins that can tilt. On 60 random magnets with small cells, in the DFT code but with smearing, older PAW data and coarser k-meshes, the spin–orbit part in its multicollinear form, which we trust less, differed from the projected form's by a median of 21%, and had the other sign for 6."}, "notes": ["With so heavy an element, second variation can be a third off a self-consistent result.", "The anisotropy is for 0 K, and includes the dipolar energy. We haven't tested the orbital moments against measurements.", "The remaining notes are on the crystal's structure and ground state.", "r²SCAN puts the magnetic metals Cr, Fe and Co too low in energy beside many of their compounds, so one that has been made can seem unstable, most of all where that element is among its competing phases.", "r²SCAN can give a metal moments that are too large, or that the real one lacks, and can choose the wrong order."], "values": {"anisotropy_constant_MJ_per_m3": -0.48, "anisotropy_energy_meV_per_magnetic_atom": -0.045, "easy_plane_at_right_angles_to": "c", "direction_is_clear_of_the_k_point_error": true, "field_that_turns_it_out_of_the_plane_T": 0.77, "spin_magnetisation_T": 1.59, "orbital_moments_μB": {"spins along c": {"Co": 0.072, "Pt": 0.108}, "spins along a": {"Co": 0.071, "Pt": 0.111}}}, "structure": {"cell": {"a": 5.739, "c": 3.606}, "sites": [["Co", "8h", 0.192, 0.4047, 0], ["Pt", "2a", 0, 0, 0]], "relaxed_in": "r²SCAN", "starting_structure": "a calculated one from the Alexandria database"}, "ground_state": {"method": "r²SCAN", "program": "dft", "energy_above_hull_meV_per_atom": 58, "magnetic_order": "ferromagnetic"}, "notes_on_the_results": {"notes": ["Spin–orbit coupling is added to the collinear state by second variation. In r²SCAN the spin moments within atomic spheres are Co 2.04, Pt 0.41 μB. The magnetic atoms are taken to be those of Co.", "The spins lie in the plane at right angles to c. Along c they cost 0.045 meV per magnetic atom more, so K = −0.48 MJ/m³, to within about 0.06 from the k-points and how they are summed.", "In meV per magnetic atom, the energy along a less that along c is made of −0.0353 from spin–orbit coupling in second variation with smearing, −0.0118 from removing the smearing and +0.0022 from the dipolar fields between the atoms (without a sample's shape). Half the change in each element's spin–orbit energy is Co +0.0229, Pt −0.0474. That splits what two elements cause together equally between them, and would add up to the first part if second order were exact.", "Orbital moments are means over a site's atoms, projected on orthogonalised (Löwdin) atomic orbitals, in second variation, and positive where parallel to the atom's spin.", "As a magnet it has no easy axis, and so no magnetic hardness.", "The dipolar part is summed over the spin density of the run without spin–orbit coupling. It leaves out each atom's field on itself, taking an atom to be all the points that lie nearest to it.", "In its projected form, r²SCAN sees the spin density only along the direction that is being tested, so a tilt of the spins away from that direction has no exchange field. Symmetry lets the spins cant when they lie along some of these directions. The projected form leaves out the energy of that canting, which can exceed the whole anisotropy, and reverse its sign.", "The finest k-mesh has 27,000 points. The directions' energies are summed on it by tetrahedra, which have no smearing but converge more slowly with the k-mesh. The density, the spin and orbital moments and the elements' shares have a Gaussian smearing of 0.1 eV. The PAW data and the cutoff, of 627 eV, are the defaults of the DFT code."]}, "run_times": {"this_property": ["r²SCAN single point (5 atoms, 10×10×10 k-mesh, spin-polarised): 33 s on 4 vCPUs (Intel Xeon).", "NumPy and SciPy, dipolar sum over the spin density: 3 s on 4 vCPUs (Intel Xeon).", "r²SCAN single point with force-theorem magnetic anisotropy, continued from the converged state, 2 runs (5 atoms, 10×10×10 k-mesh, spin-polarised): 4.2 min (20×20×20 k-mesh for the non-self-consistent bands) and 10 min (30×30×30 k-mesh for the non-self-consistent bands) on 4 vCPUs (Intel Xeon).", "Together these used 61 vCPU-minutes."]}}